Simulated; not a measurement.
{"formula": "As2Te3O11", "space_group": "P-1", "property": "refractive index and optical absorption", "method": {"name": "r²SCAN+rVV10 by independent particles, moved to HSE06's gap, without excitons, local fields, phonons or spin–orbit coupling", "program": "dft", "known_error": "In our tests on 54 crystals with direct gaps over 1.2 eV, it missed the refractive index measured below the gap by 3% on average, while Abbe numbers were about a quarter too high, and absorption near the edge was often only half the measured."}, "notes": ["Local fields would lower the index and the absorption most for light polarised perpendicular to its layers. In our tests on four layered semiconductors, that index less the one within the layers was 0.2 to 0.6 too high, so a large birefringence may be half the real one, and a small one many times too small or of the wrong sign. If p, d or f levels of Te form a band edge, spin–orbit coupling mixes them, which can shrink the spread between polarisations.", "Coordinates of k are in the reciprocal axes of the conventional cell.", "The remaining notes are on the crystal's structure and ground state.", "The gap in r²SCAN+rVV10 is typically 20 to 30% too narrow, by our tests."], "values": {"refractive_index_at_long_wavelengths": 2.0, "electronic_permittivity": 4.0, "refractive_index_at_589_nm": 2.05, "refractive_index_at_589_nm_by_polarisation": {"at 51° from b": 1.9, "at 39° from c": 2.12, "at 21° from a": 2.13}, "birefringence_at_long_wavelengths": 0.201, "birefringence_at_589_nm": 0.228, "abbe_number": 27, "onset_of_direct_absorption_at_1_per_μm_eV": 4.67, "onset_above_band_gap_eV": 0.03, "onset_of_direct_absorption_at_10_per_μm_eV": 4.99, "direct_absorption_at_589_nm_per_μm": 0, "efficiency_of_an_ideal_solar_cell_0.5_μm_thick_by_direct_absorption_percent": 0.0}, "structure": {"cell": {"a": 6.539, "b": 7.63, "c": 10.301, "alpha": 68.09, "beta": 82.15, "gamma": 77}, "sites": [["As", "2i", 0.1869, 0.096, 0.1122], ["As", "2i", 0.3082, 0.3871, 0.3912], ["Te", "2i", 0.1843, 0.7559, 0.5182], ["Te", "2i", 0.2721, 0.6022, 0.8474], ["Te", "2i", 0.2888, 0.0445, 0.7941], ["O", "2i", 0.0308, 0.9323, 0.1516], ["O", "2i", 0.0543, 0.3113, 0.1167], ["O", "2i", 0.153, 0.2222, 0.4419], ["O", "2i", 0.1684, 0.5978, 0.4031], ["O", "2i", 0.2059, 0.5322, 0.6834], ["O", "2i", 0.2416, 0.8473, 0.6893], ["O", "2i", 0.2996, 0.1491, 0.9454], ["O", "2i", 0.3298, 0.7923, 0.9303], ["O", "2i", 0.3756, 0.9963, 0.2284], ["O", "2i", 0.4086, 0.4332, 0.2249], ["O", "2i", 0.4952, 0.2972, 0.5115]], "relaxed_in": "r²SCAN+rVV10", "starting_structure": "a calculated one from the Materials Project"}, "ground_state": {"method": "r²SCAN+rVV10", "program": "dft", "energy_above_hull_meV_per_atom": 0, "magnetic_order": "none"}, "notes_on_the_results": {"notes": ["Every transition is moved up by 0.87 eV, which makes the least direct gap 4.67 eV, as in HSE06. The band gap in HSE06 is 4.65 eV, and without phonons nothing is absorbed between the two.", "The transition across r²SCAN+rVV10's least direct gap, at a point near k = (0.43, 0.52, 0.15), is allowed: its Kane energy 2|p|²/m is 1.96 eV, as a mean over polarisations.", "Some polarisation reaches 1 per μm at 4.67 eV, and at 4.85 eV all of them do, a spread of 0.17 eV. The first polarisation lies at 47° from c and the last at 51° from b, 87° apart.", "Up to 12 eV, the mean ε₂, smoothed, has a peak of 5.6 at 6.6 eV.", "Spin–orbit coupling, which is left out, narrows the band gap by 0.06 eV, but hardly changes the least direct one.", "The onsets share the error of HSE06's gap. In our tests on crystals other than halides to which it gave 4 to 6 eV, HSE06 missed 14 measured band gaps by 0.4 eV on average, nearly always too narrow, and 28 edges of absorption by as much, either way."]}, "run_times": {"this_property": ["HSE06 single point with band energies (32 atoms, 18 k-points, bands at 3 k-points): 96 s on 16 vCPUs (AMD EPYC).", "r²SCAN+rVV10 single point with independent-particle optics, 2 runs (32 atoms, 48 k-points): 39 s (1 k-point for the optics, 56 empty bands) and 9.6 min (98 empty bands) on 16 vCPUs (AMD EPYC).", "Together these used 3.2 vCPU-hours."]}}